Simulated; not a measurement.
{"formula": "Y6BiO12", "space_group": "R-3", "property": "orbital make-up of the electronic states", "method": {"name": "r²SCAN, with Löwdin's projections of the states", "program": "our DFT code", "known_error": "In our tests on 61 crystals, our DFT code and VASP agreed within 0.05 eV on a centre and 1 point on a share nine times in ten, but another choice of orbitals often changes a share by 10 to 60% of itself, and typically moves a centre by 0.1 eV, or by 0.3 for an early metal's d and 0.7 for a metal's p."}, "notes": ["Our DFT code projects the states on free atoms' orbitals, made orthogonal by Löwdin's method, and our own script averages over energy, so counts and shares are approximate.", "A shell's centre is the mean energy of the middle 80% of its filled states, over all its element's atoms, and its marks are the means around their 10% and 90% points. Its count includes its share of the bonds, so a formally empty shell has one too.", "What a shell has below the lowest energy that is counted, as in the 2s bands of N, O and F, is left out, so its count can be short.", "Energies are from the valence-band top, and states are counted down to −12 eV, or −17 for Bi 6s. A shell may have gaps between its marks, so its centre is a mean and needn't be a level. Weight in a distant band can pull a mark far out, and the centre too.", "The shares of the highest filled and the lowest empty state are means over any states that are degenerate with them. Those within 0.3 eV can differ, since a flatter band nearby can outweigh that state.", "The rest of the states lies in shells that aren't named, such as most elements' outer s, or in no orbital, as between the atoms. Most metals' empty p shells aren't projected on, so their neighbours' counts and shares take in part of that weight.", "The d shell of Y is wide enough to take in part of the neighbours' states, so its weight in the filled states can be too high.", "These states are calculated without spin–orbit coupling, which would split Bi 6p.", "The remaining notes are on the crystal's structure and ground state.", "The ground state's band edges weren't searched for again with spin–orbit coupling, so its gap with that may be too wide. The ground state's two gaps alone don't show whether spin–orbit coupling has inverted the bands.", "Where the moments lie on non-metals, the gap in r²SCAN can be far narrower than a hybrid functional's.", "r²SCAN can choose the wrong magnetic order, or give one to a crystal that really has none."], "caution": "The crystal's structure or ground state is in some doubt; see the notes after the results.", "values": {"filled_shells": {"Y 4d": {"electrons_per_atom": 1.2, "centre_eV": -2.15, "lower_mark_eV": -3.5, "upper_mark_eV": -0.9}, "Bi 6s": {"electrons_per_atom": 1.0, "centre_eV": -8.37, "lower_mark_eV": -8.5, "upper_mark_eV": -7.6}, "Bi 6p": {"electrons_per_atom": 1.1, "centre_eV": -3.86, "lower_mark_eV": -4.2, "upper_mark_eV": -2.5}, "O 2p": {"electrons_per_atom": 4.9, "centre_eV": -1.64, "lower_mark_eV": -3.4, "upper_mark_eV": -0.4}}, "shares_within_0.3_eV_of_the_valence_band_top_percent": {"O 2p": 94, "Y 4d": 3, "the rest": 3}, "shares_within_0.3_eV_of_the_conduction_band_bottom_percent": {"O 2p": 92, "Y 4d": 4, "the rest": 3}, "shares_of_the_highest_filled_state_percent": {"O 2p": 96, "Y 4d": 2, "the rest": 2}, "shares_of_the_lowest_empty_state_percent": {"O 2p": 91, "Y 4d": 6, "the rest": 3}}, "structure": {"cell": {"a": 9.915, "c": 9.333}, "sites": [["Y", "18f", 0.0485, 0.258, 0.6488], ["Bi", "3a", 0, 0, 0], ["O", "18f", 0.0388, 0.2239, 0.3986], ["O", "18f", 0.0425, 0.2023, 0.889]], "relaxed_in": "r²SCAN", "starting_structure": "a calculated one from the Alexandria database"}, "ground_state": {"method": "r²SCAN", "program": "our DFT code", "energy_above_hull_meV_per_atom": 15, "magnetic_order": "antiferromagnetic"}, "notes_on_the_results": {"notes": ["The remaining notes are on the crystal's structure and ground state.", "In its magnetic order, a distortion strains the crystal by up to 2.1% and shifts atoms by up to 0.08 Å, which is averaged out in the structure that is given."]}, "run_times": {"this_property": ["Our DFT code, r²SCAN single point with density of states (38 atoms, 75 k-points, 405-point k-mesh for the density of states, spin-polarised): 5.7 min on 16 vCPUs (AMD EPYC)."]}}